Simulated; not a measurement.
{"formula": "Ta5Nb4Pt", "space_group": "P4/mmm", "property": "Bader charges", "method": {"name": "r²SCAN, with Bader's analysis of the density", "program": "our DFT code", "known_error": "In our tests on over 100 crystals, our DFT code's and VASP's mean charges of an element differed by 0.01 e in the median, and by about 0.3 e at most, in perchlorates, where our DFT code's match a calculation with all the electrons."}, "notes": ["Sites are numbered by element in the order of the structure's list, and are given only where an element's atoms differ by 0.05 e or more.", "A Bader charge is not an oxidation state: in a salt it's usually smaller, and in an alloy it also counts how the atoms share the space.", "Our own script averages the atoms' charges, and gives any maximum of the density on a bond between two like atoms of a non-metal or metalloid to those atoms.", "Electrons between the atoms, as in an electride, count as an atom's unless the density has a maximum there.", "The values leave out spin–orbit coupling."], "values": {"mean_charges_e": {"Ta": 0.21, "Nb": 0.13, "Pt": -1.59}, "charges_of_unlike_sites_e": {"Ta1": -0.12, "Ta2": -0.04, "Ta3": 0.63}, "mean_basin_volumes_Å3": {"Ta": 17.6, "Nb": 16.9, "Pt": 21.3}}, "structure": {"cell": {"a": 3.307, "c": 16.192}, "sites": [["Ta", "1a", 0, 0, 0], ["Ta", "2g", 0, 0, 0.2053], ["Ta", "2g", 0, 0, 0.4025], ["Nb", "2h", 0.5, 0.5, 0.1013], ["Nb", "2h", 0.5, 0.5, 0.3051], ["Pt", "1d", 0.5, 0.5, 0.5]], "relaxed_in": "r²SCAN", "starting_structure": "a calculated one from the Alexandria database"}, "ground_state": {"method": "r²SCAN", "program": "our DFT code", "energy_above_hull_meV_per_atom": 64, "magnetic_order": "none"}, "run_times": {"this_property": ["Our DFT code, r²SCAN single point with Bader charges (10 atoms, 484 k-points): 49 s on 4 vCPUs (AMD EPYC)."]}}